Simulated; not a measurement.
{"formula": "CuSnSbSe3", "space_group": "P2_1/m", "property": "infrared spectrum", "method": {"name": "r²SCAN+rVV10, from the harmonic vibrations at Γ and the Born charges, with the response to a field in r²SCAN", "program": "dft", "known_error": "In our tests of r²SCAN on 200 measured infrared and Raman lines of 41 crystals, half of the frequencies were within 1.6% and nine in ten within 7%, soft ones worst, but no intensity was compared with a measurement."}, "notes": ["By symmetry, the optical modes are 12Ag + 6Bg, seen in Raman spectra alone; and 5Au + 10Bu, seen in infrared spectra alone.", "Only a few kinds of bond are examined in naming a mode's motion, so it may also stretch others.", "The lines are at their harmonic, transverse frequencies, and a negative one is imaginary. Stability away from Γ wasn't calculated. Intensities are areas, averaged over directions and for a mole of the formula as it's written. A relative one has the largest as 100, and is null where symmetry forbids the line. Brackets give the direction of the field that is absorbed. Only the main shares of the kinetic energy are given.", "The values leave out spin–orbit coupling.", "The remaining notes are on the crystal's structure and ground state.", "r²SCAN+rVV10 puts Cu's and Ag's filled d levels too high, so such a compound's gap is typically 0.6 to 1.1 eV too narrow, and can close."], "caution": "Some of these results are doubtful; see the notes after them.", "values": {"infrared_active_lines": 15, "strongest_line_cm-1": null, "as_calculated_for_the_unstable_structure": {"strongest_line_cm-1": null, "its_intensity_km_per_mol": null, "total_intensity_km_per_mol": 4270, "highest_polar_longitudinal_frequency_cm-1": 188, "lines": [{"frequency_cm-1": -25, "symmetry": "Bg", "relative_intensity": null, "raman_active": true, "kinetic_energy": "Sn 78%, Sb 20%"}, {"frequency_cm-1": -25, "symmetry": "Au (∥ b)", "relative_intensity": 100, "raman_active": false, "kinetic_energy": "Sn 61%, Se 38%"}, {"frequency_cm-1": 33, "symmetry": "Ag", "relative_intensity": null, "raman_active": true, "kinetic_energy": "Sn 49%, Sb 27%, Se 17%"}, {"frequency_cm-1": 36, "symmetry": "Bu (⊥ b)", "relative_intensity": 15, "raman_active": false, "kinetic_energy": "Se 32%, Cu 31%, Sn 29%"}, {"frequency_cm-1": 41, "symmetry": "Bu (⊥ b)", "relative_intensity": 52, "raman_active": false, "kinetic_energy": "Se 51%, Sn 35%"}, {"frequency_cm-1": 50, "symmetry": "Ag", "relative_intensity": null, "raman_active": true, "kinetic_energy": "Sn 65%, Sb 21%"}, {"frequency_cm-1": 54, "symmetry": "Au (∥ b)", "relative_intensity": 8, "raman_active": false, "kinetic_energy": "Cu 52%, Sb 27%, Se 20%"}, {"frequency_cm-1": 64, "symmetry": "Bg", "relative_intensity": null, "raman_active": true, "kinetic_energy": "Sb 64%, Sn 17%, Se 17%"}, {"frequency_cm-1": 68, "symmetry": "Bg", "relative_intensity": null, "raman_active": true, "kinetic_energy": "Se 94%"}, {"frequency_cm-1": 70, "symmetry": "Bu (⊥ b)", "relative_intensity": 23, "raman_active": false, "kinetic_energy": "Sn 48%, Se 32%, Cu 18%"}, {"frequency_cm-1": 72, "symmetry": "Au (∥ b)", "relative_intensity": 37, "raman_active": false, "kinetic_energy": "Sb 34%, Cu 29%, Se 25%", "motion": "stretches Cu–Se"}, {"frequency_cm-1": 74, "symmetry": "Ag", "relative_intensity": null, "raman_active": true, "kinetic_energy": "Se 46%, Cu 26%, Sb 21%"}, {"frequency_cm-1": 77, "symmetry": "Bu (⊥ b)", "relative_intensity": 3, "raman_active": false, "kinetic_energy": "Se 33%, Sb 26%, Sn 25%"}, {"frequency_cm-1": 84, "symmetry": "Ag", "relative_intensity": null, "raman_active": true, "kinetic_energy": "Se 57%, Cu 28%"}, {"frequency_cm-1": 88, "symmetry": "Ag", "relative_intensity": null, "raman_active": true, "kinetic_energy": "Se 40%, Sb 31%, Sn 27%"}, {"frequency_cm-1": 95, "symmetry": "Bu (⊥ b)", "relative_intensity": 46, "raman_active": false, "kinetic_energy": "Se 50%, Cu 25%, Sb 24%"}, {"frequency_cm-1": 96, "symmetry": "Bg", "relative_intensity": null, "raman_active": true, "kinetic_energy": "Se 71%, Cu 21%"}, {"frequency_cm-1": 98, "symmetry": "Au (∥ b)", "relative_intensity": 5, "raman_active": false, "kinetic_energy": "Se 76%", "motion": "stretches Cu–Se"}, {"frequency_cm-1": 105, "symmetry": "Ag", "relative_intensity": null, "raman_active": true, "kinetic_energy": "Se 72%, Sb 19%"}, {"frequency_cm-1": 112, "symmetry": "Ag", "relative_intensity": null, "raman_active": true, "kinetic_energy": "Se 53%, Cu 30%"}, {"frequency_cm-1": 119, "symmetry": "Ag", "relative_intensity": null, "raman_active": true, "kinetic_energy": "Se 40%, Cu 34%, Sn 17%"}, {"frequency_cm-1": 127, "symmetry": "Bu (⊥ b)", "relative_intensity": 10, "raman_active": false, "kinetic_energy": "Se 69%, Sb 24%"}, {"frequency_cm-1": 129, "symmetry": "Au (∥ b)", "relative_intensity": 0, "raman_active": false, "kinetic_energy": "Se 97%"}, {"frequency_cm-1": 140, "symmetry": "Bg", "relative_intensity": null, "raman_active": true, "kinetic_energy": "Se 90%"}, {"frequency_cm-1": 148, "symmetry": "Bg", "relative_intensity": null, "raman_active": true, "kinetic_energy": "Cu 74%, Se 26%", "motion": "stretches Cu–Se"}, {"frequency_cm-1": 152, "symmetry": "Ag", "relative_intensity": null, "raman_active": true, "kinetic_energy": "Se 78%, Cu 21%", "motion": "stretches Cu–Se"}, {"frequency_cm-1": 154, "symmetry": "Bu (⊥ b)", "relative_intensity": 11, "raman_active": false, "kinetic_energy": "Se 67%, Cu 19%", "motion": "stretches Cu–Se"}, {"frequency_cm-1": 155, "symmetry": "Bu (⊥ b)", "relative_intensity": 2, "raman_active": false, "kinetic_energy": "Se 68%, Cu 26%", "motion": "stretches Cu–Se"}, {"frequency_cm-1": 163, "symmetry": "Ag", "relative_intensity": null, "raman_active": true, "kinetic_energy": "Se 78%, Cu 15%"}, {"frequency_cm-1": 167, "symmetry": "Bu (⊥ b)", "relative_intensity": 9, "raman_active": false, "kinetic_energy": "Se 55%, Sb 30%"}, {"frequency_cm-1": 171, "symmetry": "Ag", "relative_intensity": null, "raman_active": true, "kinetic_energy": "Se 51%, Sb 27%"}, {"frequency_cm-1": 181, "symmetry": "Bu (⊥ b)", "relative_intensity": 3, "raman_active": false, "kinetic_energy": "Se 55%, Cu 19%, Sb 19%", "motion": "stretches Cu–Se"}, {"frequency_cm-1": 183, "symmetry": "Ag", "relative_intensity": null, "raman_active": true, "kinetic_energy": "Se 59%, Sb 23%"}]}}, "structure": {"cell": {"a": 8.389, "b": 4.002, "c": 8.897, "beta": 100.42}, "sites": [["Cu", "2e", 0.0664, 0.25, 0.0781], ["Sn", "2e", 0.1856, 0.25, 0.7679], ["Sb", "2e", 0.6731, 0.25, 0.6396], ["Se", "2e", 0.0996, 0.25, 0.362], ["Se", "2e", 0.5833, 0.25, 0.3305], ["Se", "2e", 0.7689, 0.25, 0.986]], "relaxed_in": "r²SCAN+rVV10", "starting_structure": "a calculated one from the Alexandria database"}, "ground_state": {"method": "r²SCAN+rVV10", "program": "dft", "energy_above_hull_meV_per_atom": 76, "magnetic_order": "none"}, "notes_on_the_results": {"notes": ["The mode at 25i cm⁻¹ would give the strongest line if its frequency were real. No line or strength counts as a value, since the structure is unstable.", "The Born charges, as means over directions and each element's atoms, are 0.62 for Cu, 5.61 for Sn, 6.47 for Sb and −4.23 for Se. A line's dipole needn't follow from the mean Born charges, since their principal values run from 0.01 to 1.07 for Cu, from 3.20 to 7.00 for Sn, from 4.65 to 7.82 for Sb and from −6.51 to −0.73 for Se.", "An imaginary frequency means that in r²SCAN+rVV10 the crystal would distort along that vibration. Moving the atoms along the vibration at 25i cm⁻¹ would lower the space group to P-1."]}, "run_times": {"this_property": ["r²SCAN+rVV10 finite-difference Γ-point phonons with their ground state, 2 runs (12 atoms): 4.6 min (150 k-points) and 16 min (528 k-points) on 16 vCPUs (Intel Xeon).", "r²SCAN DFPT permittivity and Born charges with their ground state (12 atoms, 150 k-points, 312-point k-mesh for the density and further k-points of its own for the field's response): 3.9 min on 16 vCPUs (Intel Xeon).", "Together these used 6.7 vCPU-hours."]}}